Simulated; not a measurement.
{"film": "amorphous In–Ga oxide (In:Ga = 2:1)", "defect": "a doubly ionised oxygen vacancy", "series": "Oxygen vacancies in whole cells of amorphous In–Ga–Zn oxides, from film to film", "method": "Plane-wave PAW DFT in our DFT code, at the one k-point (¼, ¼, ¼) and at the film's own fixed lattice. r²SCAN found the structures, with the middle of a smooth cutoff at 330 eV in the searches and then at 540 eV. HSE06, DD-PBE0 and HISS are single points at those structures, at 510 eV. DD-PBE0 has 1/ε∞ = 0.259 of exact exchange, by the film's calculated ε∞, and HISS is a double range-separated hybrid. An even number of electrons was relaxed without spin, and then tested for a lower magnetic state in r²SCAN, but not in the hybrids. \"HSE06, relaxed\" has each structure converged again in HSE06. The search alone was at the k-point (½, ½, ½). A site is named by the metals about its O in the perfect film. A vacancy's site is the O's place that is left over when all O are matched to those by the least movement. The vacancy was relaxed at every O, and again with each near O halfway into it. Further starts came from a learned potential, which relaxed nine hard shakes at every O, and annealed the 16 lowest sites for 16 ps at up to 900 K. The neutral vacancy was relaxed at every O and about the lowest ionised forms, with metals drawn together, but had no anneal of its own, which may raise the level. A neutral form counts only if it keeps its electrons, though one that gives them to the conduction band may lie lower. A minimum or a hop wasn't kept if its atoms that move over 0.5 Å (16 or more, for a neutral form) form a chain across the cell, and so join their own images. A glass can relax for good when it's disturbed. So at low or limiting minima the defect was undone and the film relaxed, and any gain of over 0.05 eV was added back there, and at each minimum that is nearer to that film than to the first. That test can miss a gain, so a low site may still owe some of its depth to one. It can also find a gain that a form hadn't taken, which puts that form too high. A vacancy's O was put back in its own place and in other holes, 24 of them for the lowest sites. A minimum's chain across the cell was counted from the first film. But once the search had ended, up to two refused minima of charge +2 were tested further, if they lay over 0.05 eV under the lowest and had no chain as counted from a film that had relaxed for good. Each was kept if it stayed that low after more tests for a gain, and also after allowing for its change against plain vacancies in a cell four times as large. A gain that those tests found was also added back at any kept minimum that is nearer to its film than to every earlier one. The table's energies are r²SCAN single points at 540 eV on the search's structures. An O's lowest minimum may also be one that the search for hops came upon, and the low sites were searched hardest. The cell's lowest were relaxed again at 540 eV. A linear fit of ours, of the hybrids' energies to interatomic distances, then picked any further minima of charge +2 that a hybrid might put under the lowest, and up to three of those were converged too. One was passed over if it lay in another relaxed film, or if its own or a neighbour's undoing showed a gain in r²SCAN, or by that fit one of over half its depth in a hybrid. No value is the fit's. A formation energy has the Fermi level at the same method's conduction edge, with the atoms at rest, counts O from ½O₂ and H from ½H₂, and has Kumagai and Oba's correction for a charge's images, as the mean over the cell's converged structures at that charge. The level is the Fermi level at which the lowest forms that were found at the two charges tie, wherever they lie in the cell. It's counted from that edge, so one in the gap is negative. Lengths, charges and harmonic wavenumbers are r²SCAN's. In, Ga and Zn count as bonded to O within 2.65, 2.35 and 2.5 Å, and to H within 2.45, 2.2 and 2.25. A bond to O is broken or made if it passes that by 0.15 Å on both sides.", "film's_making": "The film is modelled by 8 cubic, periodic and stoichiometric cells of 180 atoms, with no surface and no hydrogen of their own. A learned potential cooled each from a melt, at 10 K/ps from 1,900 to 700 K, at no pressure. r²SCAN relaxed the cells to zero pressure, though a cube keeps a shear stress of about 1 GPa, and aged them: it put a vacancy (neutral, and +2) or a proton at each O, or a hydride beside each metal atom, relaxed, undid that and relaxed again, and kept any form that was over 0.04 eV lower with no O–O or metal–metal bond. A wider search can still find lower ones. A sputtered or ALD film isn't made so, and its structure may differ.", "known_errors": "In six cells of different compositions, r²SCAN's search for the ionised vacancy went on with more starts at every O, about 65% more hops and a longer anneal at 1,000 K, which lowered the lowest site in two, by 0.05 and 0.15 eV (2 and 10% of the long-range barrier). None of those cells was of lowered density. A minimum that is nearer to several relaxed films than to the first takes the greatest of their gains, which may be too much. At the search's own sites every method takes r²SCAN's gain, which the lowest has in about a third of the cells. Some of a site's depth in a hybrid may be a gain of the film's that r²SCAN lacks. The remaining tests were of defects at single sites in such films. Forms in five compositions were relaxed again in cells eight times as large, in r²SCAN at the lower cutoff and with no new search. Some bare vacancies then gave their electrons to the band, and fell by 0.4 to 1.5 eV (30% of r²SCAN's gap or more), so the small cell can hold forms that a film wouldn't. They were all three neutral ones whose filled level lay within 0.3 eV of the conduction edge, three of 13 from there to 0.7, and seven of nine at +1 within 0.6, but none of 13 deeper forms. With electrons kept at the defect, 39 levels moved by 0.05 eV (root mean square; 4% of that gap), and 81 formation energies by 0.06, but 20 others, in which more than five atoms move over 0.5 Å, by 0.18 (15%). At the same structures, 16 r²SCAN levels differed in VASP by 0.04 eV, and 40 formation energies by 0.07 (root mean squares; 3 and 5% of the gap). From each method's conduction edge, 29 levels lay on average 0.57 eV higher in r²SCAN than in the RPA with G₀W₀'s edge, and 0.40 higher in HSE06 (19 and 14% of G₀W₀'s gap). DD-PBE0's and HISS's differed from the RPA's by 2 and 5% of it (root mean squares), though their gaps are 17% wider.", "lab_check": "We found no measured thermodynamic level or formation energy of this defect in an amorphous film, so those and their trends with composition are unchecked. In crystalline ZnO, each method makes the vacancy deep, with no stable +1 charge, as is observed. Its filled level's depth there was 32% (1.0 eV) less than its absorption peak's energy in HSE06, which misses our bar of 0.8 eV, and 9 to 11% less in DD-PBE0 and HISS. With no bar set, 53 neutral vacancies' filled levels in amorphous InGaZnO₄ were compared with the mean optical depths of states in two sorts of transistor, which were put down to vacancies only by comparison with DFT. On average HSE06's were 17 and 31% too shallow, DD-PBE0's 36 and 13% too deep, and HISS's within 15%. HSE06's gap of amorphous InGaZnO₄ is 21% under measured ones, and DD-PBE0's and HISS's are 8 to 9% over.", "cell": {"name": "cell 7", "atoms": "In48 Ga24 O108", "side_Å": 13.21, "film's_density_g/cm³": 6.44, "defects_per_cm³": "4e+20"}, "table_in_r²SCAN": {"columns": "the O that was taken out and its metals; after a plain relaxation, the O whose place is vacant, the furthest move of an atom in Å and the energy; and the energy of the lowest minimum that was found with the first O's place vacant. Energies are in eV, over the table's lowest.", "rows": ["72 In4 72 0.9 1.96 1.86", "73 In3 73 0.6 1.75 1.75", "74 In2Ga2 74 0.8 0.90 0.87", "75 In2Ga 75 0.5 2.49 2.49", "76 In2Ga 76 0.8 1.16 1.08", "77 In2Ga 77 1.3 2.21 1.24", "78 In2Ga 78 0.8 1.14 1.03", "79 In2Ga2 79 0.6 0.83 0.32", "80 InGa2 80 1.4 0.53 0.50", "81 In2Ga 81 0.7 0.78 0.78", "82 In3 82 0.8 2.09 1.90", "83 In3Ga 113 1.8 0.72 2.87", "84 In2Ga 84 0.6 0.78 0.78", "85 In3 85 0.4 2.62 2.39", "86 InGa2 86 0.9 2.30 2.12", "87 In4 87 1.3 1.45 1.35", "88 In4 139 2.6 0.58 none", "89 In3Ga 89 0.6 1.84 1.84", "90 In2Ga2 90 0.9 2.58 2.58", "91 InGa2 91 1.2 0.66 0.66", "92 In3Ga 113 2.5 0.72 3.40", "93 In4 93 0.5 1.35 0.20", "94 In3Ga 94 0.6 2.26 2.11", "95 In2Ga 95 0.8 1.65 1.53", "96 In4 96 0.8 1.07 0.69", "97 In3 97 0.8 1.22 1.08", "98 In3Ga 87 1.6 1.45 none", "99 InGa2 99 1.4 1.28 0.78", "100 In3 100 0.8 1.92 1.58", "101 InGa2 101 1.2 2.97 2.71", "102 In3Ga 139 2.3 0.50 none", "103 In2Ga 103 0.4 1.27 1.26", "104 In4 104 0.9 1.41 1.41", "105 In3 118 2.0 2.67 1.99", "106 In2Ga 106 1.1 0.84 0.69", "107 In3Ga 107 0.9 2.48 2.48", "108 In2Ga 108 1.4 1.63 1.42", "109 InGa2 109 0.7 1.04 0.56", "110 In3 110 1.2 0.92 0.29", "111 In2Ga2 157 1.8 0.07 0.10", "112 In2Ga 112 0.9 1.41 1.41", "113 In3Ga 113 0.9 0.72 0.62", "114 In4Ga 114 0.5 1.32 1.32", "115 In3Ga 178 2.9 1.62 none", "116 In3Ga 116 1.1 1.15 0.96", "118 In3Ga 118 1.1 1.62 1.62", "119 In2Ga 119 0.9 0.54 0.11", "120 Ga3 146 1.7 0.87 1.10", "121 In2Ga2 163 2.2 1.21 2.13", "122 In3Ga 122 0.7 1.57 1.57", "123 In3Ga 123 1.2 1.29 1.29", "124 InGa2 124 1.4 0.78 0.78", "125 In2Ga 125 0.9 3.50 3.36", "126 In3Ga 126 0.5 1.95 1.95", "127 In3Ga 127 0.6 1.81 1.81", "128 In3Ga 96 2.4 1.07 2.61", "129 In3Ga 129 0.8 0.75 0.59", "130 In2Ga 130 1.2 0.00 0.00", "131 In3 131 0.5 1.53 0.87", "132 In4 132 0.7 2.44 2.44", "133 In4 133 0.6 2.06 1.45", "134 In2Ga 134 1.0 1.88 1.00", "135 In2Ga 141 1.8 0.57 1.07", "136 In2Ga 136 0.9 1.94 1.94", "137 In4 137 0.6 2.09 2.09", "138 InGa2 138 0.8 0.46 0.29", "139 In2Ga2 139 0.6 0.58 0.21", "140 In2Ga 139 2.6 0.55 1.09", "141 In3Ga 130 1.8 0.16 0.46", "142 In2Ga 142 0.9 1.81 1.58", "143 InGa2 143 1.1 0.54 0.32", "144 In3Ga 96 2.0 1.07 1.40", "145 InGa2 145 0.7 2.13 1.24", "146 In3Ga 146 0.9 1.25 0.87", "147 In2Ga 130 2.9 0.00 0.65", "148 In3 148 0.7 2.80 2.80", "149 In2Ga2 149 1.0 1.16 1.16", "150 In3Ga 150 0.6 2.51 2.51", "151 In3Ga 151 1.0 1.46 1.46", "152 In3Ga 152 0.8 2.57 2.57", "153 In3 153 1.4 1.05 0.13", "154 In3 147 2.0 1.24 1.55", "155 In4 110 2.5 0.92 1.57", "156 In3Ga 156 0.9 2.74 2.59", "157 In2Ga 157 1.3 0.07 0.07", "158 In3Ga 158 0.7 1.57 1.41", "159 In2Ga2 159 1.0 1.56 1.07", "160 In2Ga 160 0.6 3.19 2.53", "161 In3 161 0.6 2.20 2.20", "162 In3 162 0.7 0.96 0.96", "163 In3Ga 163 0.6 1.36 1.14", "164 InGa2 164 0.6 2.06 1.70", "165 In3Ga 165 0.9 0.55 0.34", "166 In2Ga 166 0.9 2.01 2.01", "167 In3 167 1.4 1.07 0.95", "168 In4 168 0.8 2.76 2.76", "169 InGa3 169 1.1 2.05 2.05", "170 InGa2 141 2.6 0.57 2.10", "171 In3Ga 171 0.5 1.54 0.91", "172 In4 172 0.8 2.44 2.00", "173 In4 173 0.6 2.08 2.07", "174 In4 174 1.2 0.83 0.43", "175 InGa2 175 1.0 2.13 2.13", "176 InGa2 176 1.0 1.24 1.24", "177 In2Ga 177 0.8 1.41 1.41", "178 In3 178 0.9 1.58 1.53", "179 In3 179 0.4 1.80 1.59"], "after_a_plain_relaxation": {"mean_eV": 1.47, "standard_deviation_eV": 0.75, "mean_by_metals_eV": {"In2Ga2": "1.11 at 8 sites", "InGa2": "1.33 at 14 sites", "In2Ga": "1.37 at 24 sites", "In3Ga": "1.44 at 28 sites", "In4": "1.67 at 14 sites", "In3": "1.71 at 16 sites"}}}, "cell's_gap_eV": {"r²SCAN": 1.38, "HSE06": 2.38, "DD-PBE0": 3.15, "HISS": 3.3, "HSE06, relaxed": 2.45}, "lowest_at_charge_+2": [{"site": "O 130 (In2Ga)", "film's_change": {"furthest_move": "O by 1.18 Å", "move_over_0.5_Å": "10 O and 2 In", "bonds_broken": "5 In–O and 1 Ga–O", "bonds_made": "7 In–O and 1 Ga–O"}, "atoms_within_3.5_Å_xyz": "O -0.93 -1.03 -1.11; O 0.81 1.41 -0.94; Ga -1.12 0.77 -1.46; In 0.78 -2.12 -0.53; In 1.08 1.94 1.10; Ga -0.38 -1.13 2.46; O -2.20 1.64 -0.22; O 0.89 0.26 2.60; O 0.59 -2.35 1.52; O -1.94 -0.28 2.12; In 2.68 0.29 -1.40; O 2.80 -1.37 0.10; O 1.60 -1.43 -2.36; O -0.71 2.36 2.09; Ga -2.43 1.44 1.59; O 3.00 1.20 0.89", "formation_energy_eV": {"r²SCAN": 1.36, "HSE06": 1.36, "DD-PBE0": 2.05, "HISS": 2.15, "HSE06, relaxed": 1.44}}, {"site": "O 157 (In2Ga)", "its_metals_in_the_perfect_film_(and_how_many_O_each_has)": "Ga at 1.82 Å (4 O), In at 2.06 Å (6 O), In at 2.06 Å (6 O)", "film's_change": {"furthest_move": "O by 1.33 Å", "move_over_0.5_Å": "5 O and 1 Ga", "bonds_broken": "1 Ga–O", "bonds_made": "1 In–O and 1 Ga–O"}, "atoms_within_3.5_Å_xyz": "O -0.65 1.50 0.78; Ga -1.02 1.04 -1.08; O -1.02 -1.58 0.51; O 0.55 -0.07 -1.88; In 0.98 -1.69 -0.38; In -0.76 -0.19 2.03; O 1.30 -0.50 2.19; O -2.22 -0.18 -1.70; O 2.76 -0.58 -0.33; O 2.06 2.18 -0.17; Ga -2.79 -1.37 -0.39; O -0.38 2.68 -1.70; In 2.80 0.76 1.41; In 2.61 0.97 -1.79", "formation_energy_eV": {"r²SCAN": 1.44, "HSE06": 1.48, "DD-PBE0": 2.17, "HISS": 2.36, "HSE06, relaxed": 1.55}}, {"site": "O 111 (In2Ga2)", "its_metals_in_the_perfect_film_(and_how_many_O_each_has)": "Ga at 1.97 Å (5 O), Ga at 2.05 Å (5 O), In at 2.18 Å (5 O), In at 2.22 Å (6 O)", "film's_change": {"furthest_move": "O by 1.46 Å", "move_over_0.5_Å": "5 O and 2 Ga", "bonds_broken": "2 In–O and 3 Ga–O", "bonds_made": "2 In–O and 2 Ga–O"}, "formation_energy_eV": {"r²SCAN": 1.47}, "notes": ["Here or in a minimum beside it the film itself has relaxed for good, for which 0.15 eV, from the search, was added to every method's energy."]}, {"site": "O 153 (In3)", "its_metals_in_the_perfect_film_(and_how_many_O_each_has)": "In at 2.06 Å (6 O), In at 2.06 Å (7 O), In at 2.08 Å (6 O)", "film's_change": {"furthest_move": "O by 1.54 Å", "move_over_0.5_Å": "17 O, 5 Ga and 3 In", "bonds_broken": "7 In–O and 5 Ga–O", "bonds_made": "7 In–O and 4 Ga–O"}, "atoms_within_3.5_Å_xyz": "O 1.65 0.11 -0.65; O -0.62 -1.04 1.42; In 1.42 -0.25 1.37; In -1.78 -1.09 -0.40; In 0.32 1.90 -0.96; O -1.41 0.68 -1.58; O 0.85 2.02 1.20; O -3.11 0.34 0.68; Ga -0.31 -0.22 -3.18; O -1.08 -1.81 -2.45; O 0.95 1.21 -2.90; O -1.01 -3.23 -0.18; O -1.39 1.26 2.83; O 1.86 -2.39 1.62", "formation_energy_eV": {"r²SCAN": 1.5}, "notes": ["Converging it again in HSE06 moved an atom by 0.6 Å, to another structure, so that has no value.", "Here or in a minimum beside it the film itself has relaxed for good, for which 0.27 eV, from the search, was added to every method's energy."]}], "lowest_at_charge_0,_from_228_starts": [{"site": "O 119 (In2Ga)", "trapped_electrons": {"of_the_highest_filled_level": "In with 4 O has 20% (and gains 0.55 e), In with 5 O has 18% (and gains 0.56 e)", "closest_of_those_metals": "In–In at 2.75 Å, against 3.54 in the perfect film"}, "film's_change": {"furthest_move": "Ga by 0.85 Å", "move_over_0.5_Å": "1 Ga, 1 In and 1 O", "bonds_broken": "1 In–O", "bonds_made": "1 Ga–O"}, "formation_energy_eV": {"r²SCAN": 2.74, "HSE06": 2.46, "DD-PBE0": 2.5, "HISS": 2.84, "HSE06, relaxed": 2.42}}, {"site": "O 174 (In4)", "trapped_electrons": {"of_the_highest_filled_level": "In with 3 O has 25% (and gains 0.81 e), In with 4 O has 10% (and gains 0.36 e)", "closest_of_those_metals": "In–In at 2.95 Å, against 3.27 in the perfect film"}, "film's_change": {"furthest_move": "O by 1.83 Å", "move_over_0.5_Å": "9 O, 3 Ga and 3 In", "bonds_broken": "7 In–O and 5 Ga–O", "bonds_made": "7 In–O and 3 Ga–O"}, "atoms_within_3.5_Å_xyz": "In -0.07 -0.23 -1.97; In -0.46 1.98 -0.05; O -1.53 -1.55 -1.04; O -1.96 0.98 1.09; In -2.05 -1.11 1.01; In 2.49 0.57 0.38; O -0.39 -1.74 2.13; O 1.54 0.77 2.37; O 1.69 2.37 -0.30; O 0.94 -2.19 -1.93; O 2.82 -1.46 0.53; O 2.84 -0.11 -1.74; Ga -0.48 -3.26 -1.17", "formation_energy_eV": {"r²SCAN": 2.99, "HSE06": 2.76, "DD-PBE0": 2.8, "HISS": 3.22, "HSE06, relaxed": 2.76}}], "level_(+2/0)_from_the_conduction_edge_eV": {"r²SCAN": 0.69, "HSE06": 0.57, "DD-PBE0": 0.25, "HISS": 0.47, "HSE06, relaxed": 0.51}, "methods_agree_on_its_sign": true, "notes": ["The defect was undone at 33 minima of charge +2, and gains of up to 0.79 eV were added back at 72 of all 580.", "In the search's r²SCAN a refused minimum lay 0.25 eV (20% of the long-range barrier) under the lowest site, in a film that had relaxed for good, with the gain that was then known added back. It wasn't kept, as after further tests for a gain it lay 0.12 eV under, and then rose by 0.10 in a cell four times as large.", "In the search's r²SCAN a refused minimum lay 0.23 eV (19% of the long-range barrier) under the lowest site, in a film that had relaxed for good, with the gain that was then known added back. It wasn't kept, as after further tests for a gain it lay 0.10 eV under, and then rose by 0.07 in a cell four times as large.", "After those tests another refused minimum of that sort lay 0.08 eV (6% of the long-range barrier) under the lowest that is kept, in the search's r²SCAN. It didn't have the full tests, which most such minima fail."], "run_times": ["rough r²SCAN relaxations of a search, in our DFT code, 102 runs (179 atoms): 54 to 1,175 s each on 8 vCPUs (AMD EPYC, Intel Xeon).", "relaxations with a learned potential, and not DFT, 2 runs (179 atoms): 102 to 104 s each on one shared H100.", "anneals by molecular dynamics, and relaxations with a learned potential, and not DFT, 2 runs (179 atoms): 280 to 364 s each on one shared H100.", "r²SCAN single points at the search's sites, with the search for lower states, in our DFT code, 7 runs (179 atoms): 82 to 104 s each on one H200.", "r²SCAN single points at the search's sites, with the search for lower states, in our DFT code (179 atoms): 11 s on one H100.", "rough r²SCAN relaxations of a search, in our DFT code, 30 runs (179 to 180 atoms): 7 to 49 s each on one H200.", "r²SCAN relaxation and single point, in our DFT code, 11 runs (179 to 180 atoms): 12 to 19 s each on one H200.", "single points in HSE06, DD-PBE0, HISS, with the search for lower states, in our DFT code, 18 runs (179 to 180 atoms): 37 to 84 s each on one H200.", "HSE06 relaxation and single point, in our DFT code, 11 runs (179 to 180 atoms): 20 to 28 s each on one H200.", "single points in r²SCAN, HSE06, DD-PBE0, HISS, with the search for lower states, in our DFT code (180 atoms): 129 s on one H200.", "single points in HSE06, with the search for lower states, in our DFT code (180 atoms): 40 s on one H200.", "the whole cell's rough r²SCAN force constants, by finite differences, in our DFT code, 15 runs (179 atoms): 118 to 220 s each on one H200.", "r²SCAN saddle search and single point, in our DFT code, 7 runs (179 atoms): 12 to 21 s each on one H200.", "HSE06 saddle search and single point, in our DFT code, 6 runs (179 atoms): 29 to 75 s each on one H200.", "the molecule O₂ in each method, in our DFT code (2 atoms): 82 s on one H200.", "r²SCAN saddle search and single point, in our DFT code, 3 runs (179 atoms): 264 to 974 s each on 8 vCPUs (AMD EPYC, Intel Xeon).", "single points in HSE06, DD-PBE0, HISS, with the search for lower states, in our DFT code, 3 runs (179 atoms): 44 to 54 s each on one H100.", "HSE06 saddle search and single point, in our DFT code, 3 runs (179 atoms): 41 to 76 s each on one H100.", "the whole cell's rough r²SCAN force constants, by finite differences, in our DFT code, 3 runs (179 atoms): 136 to 161 s each on one H100."]}